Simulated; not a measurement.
{"title": "Cr dissolved in ScAl", "series": ["Cr in intermetallic compounds, on a host atom's site", "Guests in ScAl, on the Al site", "Guests in ScAl, on the Sc site"], "method": "Plane-wave PAW DFT in our DFT code, in a neutral periodic cell of the ideal crystal, of fixed size, at 0 K, with no zero-point energy or spin–orbit coupling. The learned potential PET-OMat-S 1.0 proposed starting structures, and gives none of the values. r²SCAN relaxed them with quicker settings: a 2×2×2 k-mesh, a smearing of 0.2 eV, coarser grids, larger cores for a host's late metals, and plane waves that fade out around 390 eV. r²SCAN's energies are single points at those structures, on a 5×5×5 mesh (interpolated from a coarser one) with that cutoff at 510 eV and a search for lower electronic and magnetic states, and are extrapolated from a smearing of 0.1 eV to none. PBEsol, RPBE and optB86b-vdW gave single points on the coarse mesh, with spin only where r²SCAN has moments and with those structures stretched to each one's own lattice, and take r²SCAN's correction for the mesh.", "definitions": "A solution energy is that of putting one guest atom in the crystal, and is positive where that costs energy. The guest comes from body-centred cubic Cr, begun antiferromagnetic, whose atoms' moments, in μB, are 2.5 in r²SCAN, 0.0 in PBEsol, 1.4 in RPBE and 0.8 in optB86b-vdW. A removed host atom goes to a reservoir at either of two limits. Each is where the host meets that pure element (hexagonal close-packed Sc; face-centred cubic Al) or, if that comes first, where the other element's vacancies cost nothing. Each method has its own limits, which are named as in r²SCAN. These are outer bounds, which ignore antisites, the host's other compounds and any that the guest would form. A relaxation volume is by how much the defect would swell a free crystal, from the cell's pressure. The strain energy is roughly what that swelling would take off the solution energy, and hasn't been taken off. A route's highest saddle includes the making of any vacancy, and so is its activation energy in equilibrium, along its easiest direction. Routes and sites that aren't listed aren't compared, and may be lower.", "known_errors": "These solution energies haven't been checked against measurements. In compounds, activation energies were on average 51% off the measured ones, and 9 of 10 were too high. That misses our mark for the values. In tests, a final mesh 1.6 times as dense moved 9 solution energies by 0.03 eV on average (0.9% of their size, and 0.06 eV at most). Cells of twice the size moved 15 solution energies by 0.05 eV on average (1.4% of their size, and 0.19 eV at most). VASP in our DFT code's place moved 9 solution energies by 0.01 eV on average (0.3% of their size, and 0.03 eV at most).", "doubts": ["Some of these results are doubtful; see the notes after them."], "host": {"name": "ScAl", "structure": "CsCl type", "space_group": "Pm-3m (221)", "r²SCAN lattice constants, Å": [3.371, 3.371, 3.371], "r²SCAN bulk modulus, GPa": 81, "supercell": "108 sites, at least 14.3 Å from their images", "formation energy, eV per atom": {"r²SCAN": -0.49, "PBEsol": -0.47, "RPBE": -0.43, "optB86b-vdW": -0.48}, "r²SCAN mean Bader charges, e": {"Sc": 1.28, "Al": -1.28}, "r²SCAN chemical potentials, in eV from the pure elements'": {"Sc-rich": {"Sc": 0.0, "Al": -0.98}, "Al-rich": {"Sc": -0.98, "Al": 0.0}}}, "sites": {"on the Sc site": {"solution energy, eV": {"against pure Sc": {"r²SCAN": 1.1, "PBEsol": 1.66, "RPBE": 1.22, "optB86b-vdW": 1.56}, "Sc-rich": {"r²SCAN": 1.1, "PBEsol": 1.66, "RPBE": 1.22, "optB86b-vdW": 1.56}, "Al-rich": {"r²SCAN": 0.12, "PBEsol": 0.72, "RPBE": 0.36, "optB86b-vdW": 0.61}}, "agreement": "r²SCAN, PBEsol, RPBE and optB86b-vdW put its value against pure Sc from 1.10 to 1.66 eV, a spread of 51% of r²SCAN's value.", "in r²SCAN": {"guest's nearest atoms' distances, Å": {"Al": [2.75, 2.75, 2.75, 2.75, 2.75, 2.75, 2.75, 2.75], "Sc": [3.39, 3.39, 3.39, 3.39, 3.39, 3.4]}, "guest's Bader charge, e": -0.13, "guest's Bader volume, Å³": 17.0, "guest's moment, μB": 3.54, "relaxation volume, Å³": -6.5, "those distances in the perfect crystal, Å": {"Al": [2.92, 2.92, 2.92, 2.92, 2.92, 2.92, 2.92, 2.92], "Sc": [3.37, 3.37, 3.37, 3.37, 3.37, 3.37]}, "guest's distance from the site, Å": 0.0, "largest move of a host atom, Å": 0.17, "strain energy of the fixed cell, eV": 0.01, "atoms around the guest (x y z from it, Å)": "Al -1.59 -1.59 1.59; Al 1.59 -1.59 1.59; Al -1.59 -1.59 -1.59; Al 1.59 -1.59 -1.59; Al -1.59 1.59 1.59; Al 1.59 1.59 1.59; Al -1.59 1.59 -1.59; Al 1.59 1.59 -1.59; Sc 0.00 -3.39 0.00; Sc 0.00 0.00 3.39; Sc -3.39 0.00 0.00; Sc 3.39 0.00 0.00; Sc 0.00 0.00 -3.39; Sc 0.00 3.40 0.00"}}, "on the Al site": {"solution energy, eV": {"against pure Al": {"r²SCAN": 0.91, "PBEsol": 1.31, "RPBE": 1.0, "optB86b-vdW": 1.21}, "Sc-rich": {"r²SCAN": -0.07, "PBEsol": 0.37, "RPBE": 0.14, "optB86b-vdW": 0.26}, "Al-rich": {"r²SCAN": 0.91, "PBEsol": 1.31, "RPBE": 1.0, "optB86b-vdW": 1.21}}, "agreement": "r²SCAN, PBEsol, RPBE and optB86b-vdW put its value against pure Al from 0.91 to 1.31 eV, a spread of 44% of r²SCAN's value.", "in r²SCAN": {"guest's nearest atoms' distances, Å": {"Sc": [2.93, 2.93, 2.93, 2.93, 2.93, 2.93, 2.93, 2.93], "Al": [3.32, 3.32, 3.33, 3.33, 3.33, 3.33]}, "guest's Bader charge, e": -0.89, "guest's Bader volume, Å³": 23.1, "guest's moment, μB": 3.41, "relaxation volume, Å³": 0.9, "guest's moment in the other methods, μB": {"PBEsol": 1.35, "RPBE": 2.57, "optB86b-vdW": 1.3}, "those distances in the perfect crystal, Å": {"Sc": [2.92, 2.92, 2.92, 2.92, 2.92, 2.92, 2.92, 2.92], "Al": [3.37, 3.37, 3.37, 3.37, 3.37, 3.37]}, "guest's distance from the site, Å": 0.0, "largest move of a host atom, Å": 0.04, "strain energy of the fixed cell, eV": 0.0, "atoms around the guest (x y z from it, Å)": "Sc -1.69 -1.69 1.69; Sc 1.69 -1.69 1.69; Sc -1.69 -1.69 -1.69; Sc -1.69 1.69 1.69; Sc -1.69 1.69 -1.69; Sc 1.69 1.69 1.69; Sc 1.69 -1.69 -1.69; Sc 1.69 1.69 -1.69; Al 0.00 -3.32 0.00; Al -3.32 0.00 0.00; Al 0.00 0.00 3.33; Al 0.00 0.00 -3.33; Al 0.00 3.33 0.00; Al 3.33 0.00 0.00"}}}, "compared": {"Sc-rich": {"lowest of these sites": {"r²SCAN": "Al site", "PBEsol": "Al site", "RPBE": "Al site", "optB86b-vdW": "Al site"}, "each route's highest saddle over the guest on its lowest site, eV": {"by Sc vacancies": {"r²SCAN": 3.98, "PBEsol": 4.11, "RPBE": 3.44, "optB86b-vdW": 3.9}, "by Al vacancies": {"PBEsol": 3.32, "RPBE": 2.88, "optB86b-vdW": 3.13}}, "lowest of these routes": {"r²SCAN": "by Al vacancies", "PBEsol": "by Al vacancies", "RPBE": "by Al vacancies", "optB86b-vdW": "by Al vacancies"}}, "Al-rich": {"lowest of these sites": {"r²SCAN": "Sc site", "PBEsol": "Sc site", "RPBE": "Sc site", "optB86b-vdW": "Sc site"}, "each route's highest saddle over the guest on its lowest site, eV": {"by Sc vacancies": {"r²SCAN": 1.83, "PBEsol": 1.89, "RPBE": 1.49, "optB86b-vdW": 1.64}, "by Al vacancies": {"PBEsol": 4.84, "RPBE": 4.39, "optB86b-vdW": 4.67}}, "lowest of these routes": {"r²SCAN": "by Sc vacancies", "PBEsol": "by Sc vacancies", "RPBE": "by Sc vacancies", "optB86b-vdW": "by Sc vacancies"}}}, "notes_on_the_results": {"doubts": ["The route by Sc vacancies has doubts, which its own record lists.", "The route by Al vacancies has doubts, which its own record lists."]}, "run_times": ["r²SCAN relaxation of the perfect supercell, in our DFT code (108 atoms): 83 s on 16 vCPUs (AMD EPYC).", "r²SCAN single points at the full cutoff, on the fine mesh with a search for lower electronic states, and on the coarse mesh, in our DFT code, 3 runs (108 atoms): 32 to 39 s each on one H100.", "single points in PBEsol, RPBE, optB86b-vdW, in our DFT code, 3 runs (108 atoms): 12 to 35 s each on one H100.", "relaxations of a reference crystal or molecule in each functional, in our DFT code, 8 runs (1 to 2 atoms): 6 to 24 s each on 8 vCPUs (AMD EPYC, AMD EPYC 9755, Intel Xeon).", "a search for single sites' forms with the learned potential PET-OMat-S 1.0, which only proposes structures, 2 runs (108 atoms): 44 to 46 s each on 4 vCPUs (AMD EPYC).", "r²SCAN relaxations of one site, in our DFT code, 2 runs (108 atoms): 272 to 347 s each on 8 vCPUs (AMD EPYC 9755)."]}